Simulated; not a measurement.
{"formula": "NH4CuCl3", "space_group": "P-4m2", "property": "magnetic ground state among collinear orders", "method": {"name": "r²SCAN+U (U = 3 eV on Cu)", "program": "dft", "known_error": "It can choose the wrong order, or give one to a crystal that really has none, and on three antiferromagnets of divalent Cu in our tests, r²SCAN with a U made the strongest coupling 1.3 to 1.9 times the measured one. Its competing phases and elements may have used any of our builds. Put on one zero, their energies agreed within 0.13 meV per atom in nine of ten, but about one magnetic run in fifty ended in another state."}, "notes": ["The moments are spins alone, and a site's is that within a sphere whose radius is about 0.4 of its atom's shortest bond.", "A label such as Cl2 counts that element's sites, in the structure's order."], "caution": "Some of these results are doubtful; see the notes after them.", "values": {"magnetic_order": "antiferromagnetic", "kind_of_order_is_decided_in_this_method": true, "net_moment_μB_per_formula_unit": 0.0, "site_moments_μB": {"Cu": [0.37, -0.37], "Cl2": [0.07, -0.07]}, "list_of_orders": [{"order": "the ground state's order (spins opposed in all of the Cu–Cu pairs at 4.72 Å and none at 4.89 Å)", "energy_meV_per_magnetic_atom": -30}, {"order": "spins opposed in all of the Cu–Cu pairs at 4.72 Å and half at 4.89 Å (0.2 μB on Cu)", "energy_meV_per_magnetic_atom": -3.9}, {"order": "no moments", "energy_meV_per_magnetic_atom": 0}]}, "structure": {"cell": {"a": 4.932, "c": 4.678}, "sites": [["N", "1a", 0, 0, 0], ["H", "4j", 0.1694, 0, 0.1275], ["Cu", "1c", 0.5, 0.5, 0.5], ["Cl", "1b", 0.5, 0.5, 0], ["Cl", "2g", 0, 0.5, 0.5081]], "relaxed_in": "r²SCAN+U (U = 3 eV on Cu)", "starting_structure": "a calculated one from the Alexandria database"}, "ground_state": {"method": "r²SCAN+U", "program": "dft", "energy_above_hull_meV_per_atom": 32}, "notes_on_the_results": {"notes": ["By their coarse meshes of k-points, the list's energies can be several meV off.", "Spins are opposed in all of the Cu–Cu pairs at 4.68 Å and in none at 4.93 Å. The spins form alternating (001) layers, 4.7 Å apart. The pairs that Cl bridges at over 140° are Cu–Cl–Cu at 4.68 Å (180°), all opposed; and Cu–Cl–Cu at 4.93 Å (178°), all parallel.", "This is the lowest state found from eight collinear starts. The list's distances and energies, per Cu, are from rougher runs with fewer k-points, on the structure relaxed from parallel spins. With the two compared states relaxed and with the full k-points, this state lies 8.8 meV per Cu below the state without moments.", "The electrons with a U may settle in several states, and this is the lowest that a search found in this cell.", "The crystal comes out as a metal with its U, which suits insulators: a U favours moments, and an order of charges or orbitals that would open a gap can be missed."]}}